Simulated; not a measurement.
{"formula": "VFe", "space_group": "Pm-3m", "property": "magnetic ground state among collinear orders", "method": {"name": "r²SCAN", "program": "dft", "known_error": "On metals of V to Ni other than oxides and halides in our tests, it told rightly whether a magnet has a net moment or is an antiferromagnet in 82 of 96, made strong magnets' net moments 14% too large on average, and gave moments to 13 of 22 that have no magnetic order."}, "notes": ["The moments are spins alone, and a site's is that within a sphere whose radius is about 0.4 of its atom's shortest bond.", "The polarisation is averaged over about 0.1 eV.", "Moments that are too large can reverse the polarisation's sign, as they do in iron.", "r²SCAN puts the magnetic metals Cr, Fe and Co too low in energy beside many of their compounds, so one that has been made can seem unstable, most of all where that element is among its competing phases.", "In our tests r²SCAN made most magnetic metals' net moments too large, a few by over half. A weak moment can be several times too large, and even a large one may not be real."], "caution": "Some of these results are doubtful; see the notes after them.", "structure": {"cell": {"a": 2.935}, "sites": [["V", "1a", 0, 0, 0], ["Fe", "1b", 0.5, 0.5, 0.5]], "relaxed_in": "r²SCAN", "starting_structure": "a measured one from the Crystallography Open Database"}, "values": {"magnetic_order": "ferrimagnetic", "kind_of_order_is_decided_in_this_method": true, "net_moment_μB_per_formula_unit": 0.81, "magnetisation_T": 0.37, "site_moments_μB": {"V": -1.3, "Fe": 2.46}, "spin_polarisation_at_fermi_level_percent": 33, "list_of_orders": [{"order": "the ground state's order (spins opposed in all of the Fe–V pairs at 2.54 Å and none of the Fe–Fe pairs at 2.94 Å)", "energy_meV_per_magnetic_atom": 0}, {"order": "spins opposed in 1/3 of the Fe–Fe pairs at 2.94 Å (no moment on V and 1.8 μB on Fe)", "energy_meV_per_magnetic_atom": 96}, {"order": "spins opposed in 2/3 of the Fe–Fe pairs at 2.94 Å (no moment on V and 1.8 μB on Fe)", "energy_meV_per_magnetic_atom": 111}]}, "measured": ["The measured net moment is about 0.82 μB per formula unit (quoted by Chandross and Shoemaker, Journal of the Physical Society of Japan, 1962).", "A measured moment includes the orbital part, which a calculation without spin–orbit coupling leaves out.", "Measured: net moment 0.41 μB/atom (roughly).", "Measured: ordered moment 0.9 μB (for Fe, ordered alloy, sublattice average, slight atomic disorder, neutron diffraction).", "Measured: saturation moment per atom 0.49 μB (CuZn type, 0 K, ordered state)."], "ground_state": {"method": "r²SCAN", "program": "dft", "energy_above_hull_meV_per_atom": 55}, "notes_on_the_results": {"notes": ["By their coarse meshes of k-points, the list's energies can be several meV off.", "Learned potentials relaxed some other structures of this formula and put them higher, and DFT didn't calculate them, so one may still be lower.", "Spins are opposed in all of the Fe–V pairs at 2.54 Å and in none of the Fe–Fe pairs at 2.94 Å.", "This is the lowest state found from ten collinear starts. The list's distances and energies, per V or Fe atom, are from rougher runs with fewer k-points, on the structure relaxed from parallel spins. Some spins of a parallel start turned over by themselves, so there is no relaxed parallel state to compare with. The list leaves out further states, from +112 up."]}}